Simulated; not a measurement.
{"formula": "LaY3O6", "space_group": "Ia-3", "property": "relaxed structure and formation energy", "method": {"name": "r²SCAN", "program": "dft", "known_error": "On oxides and halides in our tests, it missed measured formation enthalpies by 0.07 eV per atom and volumes by 1% on average. Its competing phases and elements may have used one too. Put on one zero, their energies agreed within 0.13 meV per atom in nine of ten, but about one magnetic run in fifty ended in another state."}, "notes": ["A learned potential took the relaxation's first steps, and DFT finished it. No distortion of lower symmetry was looked for, except any that an order of spins or orbitals brings, so the crystal may be unstable against one.", "The hull is built from a list of measured and predicted phases of these elements, in the same method. Most of those were relaxed by a learned potential and then loosely by DFT, which in a few left the potential's cell as it was.", "In our tests the cohesive energies of 22 transition metals missed by 0.4 eV per atom on average, and a compound carries its elements' errors in proportion.", "The formation energy is relative to double hcp La, hcp Y (ferromagnetic in r²SCAN, unlike the real metal; the moments lower that metal by about 40 meV per Y atom) and O₂ molecules.", "The gap in r²SCAN is typically 20 to 30% too narrow, by our tests."], "structure": {"cell": {"a": 10.801}, "sites": [["La", "8a", 0, 0, 0], ["Y", "24d", 0.2787, 0, 0.25], ["O", "48e", 0.1046, 0.1466, 0.6312]], "relaxed_in": "r²SCAN", "before_relaxation": {"source": "an ordered model of a disordered alloy, made by putting other elements into a structure from the Materials Project or the Crystallography Open Database and relaxing it with the learned potential PET-OMat", "space_group": "Ia-3", "cell": {"a": 10.838}, "sites": [["La", "8a", 0, 0, 0], ["Y", "24d", 0.2784, 0, 0.25], ["O", "48e", 0.1046, 0.1465, 0.6306]]}}, "values": {"formation_energy_eV_per_atom": -3.798, "energy_above_hull_meV_per_atom": 26, "cohesive_energy_eV_per_atom": 7.13, "band_gap_eV": 4.53, "gap_is_direct": false, "least_direct_gap_eV": 4.59, "density_g_per_cm3": 5.29, "volume_Å3_per_atom": 15.75, "magnetic_order": "none", "dimensions_of_bonding": 3, "is_polar": false, "nearest_neighbours_Å": {"Y–O": 2.25, "La–O": 2.41}, "neighbours": {"La": "6 O at 2.41 Å [LaO₆ octahedron, angles 79 to 101°]", "Y": "6 O (2 at 2.25, 2 at 2.26 and 2 at 2.40 Å)", "O": "3 Y (1 at 2.25, 1 at 2.26 and 1 at 2.40 Å) and 1 La at 2.41 Å"}, "shortest_distances_of_other_pairs_Å": {"La–Y": 3.61, "Y–Y": 3.62}, "lowest_mixture_of_other_formulas": [{"formula": "Y2O3", "space_group": "Ia-3", "share_of_atoms": 0.75, "formation_energy_eV_per_atom": -3.871, "structure_is_from": "the Materials Project"}, {"formula": "La2O3", "space_group": "P-3m1", "share_of_atoms": 0.25, "formation_energy_eV_per_atom": -3.683, "structure_is_from": "the Materials Project"}], "energy_above_that_mixture_meV_per_atom": 26}, "notes_on_the_results": {"notes": ["Through its 6 O, La shares edges with 6 Y, and corners with 6 Y. Through its 6 O, Y shares edges with 2 La and 4 Y, and corners with 2 La and 4 Y (Y–O–Y 128°).", "Another structure of this formula, one built by analogy with a form of DyY₃O₆, in space group C2, lies 4 meV per atom below the crystal, which counts as a tie, and has nearly the same volume.", "No moments survive from a start with parallel spins.", "The band gap is indirect, from a point near k = (0.67, 0, 0) to Γ. The least direct gap lies at Γ. Here k is in the reciprocal axes of the conventional cell."]}, "run_times": {"relaxation_and_ground_state": ["The learned potential PET-MAD, first guess at the structure, which DFT may not use (40 atoms): 11 s on 4 vCPUs (Intel Xeon).", "r²SCAN single point, 2 runs (40 atoms): 9 s (4×4×4 k-mesh) and 13 s (3×3×3 k-mesh, spin-polarised) on 16 vCPUs (AMD EPYC).", "r²SCAN relaxation (40 atoms, 3×3×3 k-mesh, 4 steps): 9 s on 16 vCPUs (AMD EPYC).", "r²SCAN single point with band energies, 2 runs (40 atoms, 3×3×3 k-mesh): 9 s (bands at 11 k-points) and 13 s (bands at 26 k-points) on 16 vCPUs (AMD EPYC).", "Together these used 15 vCPU-minutes."]}}